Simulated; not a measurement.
{"formula": "Au6Zn", "space_group": "P4/mmm", "property": "Bader charges", "method": {"name": "r²SCAN, with Bader's analysis of the density", "program": "our DFT code", "known_error": "In our tests on over 100 crystals, our DFT code's and VASP's mean charges of an element differed by 0.01 e in the median, and by about 0.3 e at most, in perchlorates, where our DFT code's match a calculation with all the electrons."}, "notes": ["Sites are numbered by element in the order of the structure's list, and are given only where an element's atoms differ by 0.05 e or more.", "A Bader charge is not an oxidation state: in a salt it's usually smaller, and in an alloy it also counts how the atoms share the space.", "Our own script averages the atoms' charges, and gives any maximum of the density on a bond between two like atoms of a non-metal or metalloid to those atoms.", "Electrons between the atoms, as in an electride, count as an atom's unless the density has a maximum there.", "The values leave out spin–orbit coupling."], "caution": "The crystal's structure or ground state is in some doubt; see the notes after the results.", "values": {"mean_charges_e": {"Au": -0.12, "Zn": 0.73}, "charges_of_unlike_sites_e": {"Au1": -0.06, "Au2": -0.2, "Au3": -0.12}, "mean_basin_volumes_Å3": {"Au": 19.6, "Zn": 11.3}}, "structure": {"cell": {"a": 3.992, "c": 8.071}, "sites": [["Au", "1a", 0, 0, 0], ["Au", "1d", 0.5, 0.5, 0.5], ["Au", "4i", 0, 0.5, 0.2454], ["Zn", "1b", 0, 0, 0.5]], "relaxed_in": "r²SCAN", "starting_structure": "a calculated one from the Alexandria database"}, "ground_state": {"method": "r²SCAN", "program": "our DFT code", "energy_above_hull_meV_per_atom": 70, "magnetic_order": "none"}, "notes_on_the_results": {"notes": ["The remaining notes are on the crystal's structure and ground state.", "Another structure of this formula, one from Alexandria in space group R-3m, lies 26 meV per atom below the crystal."]}, "run_times": {"this_property": ["Our DFT code, r²SCAN single point with Bader charges (7 atoms, 648 k-points): 30 s on 4 vCPUs (Intel Xeon)."]}}